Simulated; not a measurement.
{"formula": "ErYO2(CN2)", "space_group": "P3m1", "property": "relaxed structure and formation energy", "method": {"name": "r²SCAN", "program": "our DFT code", "known_error": "On compounds of trivalent lanthanides with 4f in the core in our tests, it missed measured volumes by 1.5% and five formation enthalpies by 0.1 eV per atom on average. Its competing phases and elements may have used any of our builds. Put on one zero, their energies agreed within 0.13 meV per atom in nine of ten, but about one magnetic run in fifty ended in another state."}, "notes": ["A learned potential took the relaxation's first steps, and DFT finished it. No distortion of lower symmetry was looked for, except any that an order of spins or orbitals brings, so the crystal may be unstable against one.", "The hull is built from a list of measured and predicted phases of these elements, in the same method. Most of those were relaxed by a learned potential and then loosely by DFT, which in a few left the potential's cell as it was.", "A label such as O1 counts that element's sites, in the structure's order.", "Our list of phases has no other structure of this formula, so none was compared.", "Er is calculated as trivalent, with its 4f electrons held in the core, so their moment and levels are left out. Its PAW file is pslibrary's, regenerated with an added f projector that was set by agreement with VASP.", "Holding 4f in the core leaves false steps in formation energy from one lanthanide to the next. In our tests against measurement, and relative to La₂O₃, the sesquioxides in plain r²SCAN are bound too weakly by 0.4 eV for each Pr, 0.25 for Nd and 0.1 for Sm, and too strongly by up to 0.1 for Tb to Er and 0.2 for Tm. Gd's and Lu's, with 4f in the valence, are 0.15 and 0.2 too weak on that scale. The steps are smaller in alloys. The energy above the hull mostly cancels these steps. A frozen 4f shell overstates the lanthanides' contraction. In our r²SCAN tests against measured cells, insulators' volumes were typically 2% too large with Pr or Nd and 1 to 2% too small with Dy to Tm, against 0.5% too large with Y, La or Lu.", "The gap in r²SCAN is usually too narrow, but the 4f levels that are left out, above all Pr's and Tb's, can really lie inside a wide gap, and make the real one narrower still."], "structure": {"cell": {"a": 3.682, "c": 8.145}, "sites": [["Er", "1a", 0, 0, 0], ["Y", "1b", "1/3", "2/3", 0.3537], ["C", "1c", "2/3", "1/3", 0.6777], ["O", "1a", 0, 0, 0.2768], ["O", "1b", "1/3", "2/3", 0.0711], ["N", "1c", "2/3", "1/3", 0.5269], ["N", "1c", "2/3", "1/3", 0.8282]], "relaxed_in": "r²SCAN", "before_relaxation": {"source": "a calculated one from the Open Quantum Materials Database", "space_group": "P3m1", "cell": {"a": 3.686, "c": 8.129}, "sites": [["Er", "1a", 0, 0, 0], ["Y", "1b", "1/3", "2/3", 0.3542], ["C", "1c", "2/3", "1/3", 0.6773], ["O", "1a", 0, 0, 0.277], ["O", "1b", "1/3", "2/3", 0.0702], ["N", "1c", "2/3", "1/3", 0.5254], ["N", "1c", "2/3", "1/3", 0.8289]]}}, "values": {"formation_energy_eV_per_atom": -2.428, "energy_above_hull_meV_per_atom": 1, "band_gap_eV": 4.39, "gap_is_direct": true, "least_direct_gap_eV": 4.39, "density_g_per_cm3": 5.7, "volume_Å3_per_atom": 13.66, "magnetic_order_without_4f_moments": "none", "dimensions_of_bonding": 3, "is_polar": true, "nearest_neighbours_Å": {"C–N": 1.23, "Er–O": 2.2, "Y–O": 2.22}, "neighbours": {"Er": "4 O (3 at 2.20 and 1 at 2.25 Å) and 3 N at 2.54 Å", "Y": "4 O (3 at 2.22 and 1 at 2.30 Å) and 3 N at 2.55 Å", "C": "2 N at 1.23 Å (180° apart)", "O1": "3 Y at 2.22 Å and 1 Er at 2.25 Å", "O2": "3 Er at 2.20 Å and 1 Y at 2.30 Å", "N1": "1 C at 1.23 Å and 3 Y at 2.55 Å", "N2": "1 C at 1.23 Å and 3 Er at 2.54 Å"}, "shortest_distances_of_other_pairs_Å": {"Er–Y": 3.58, "Er–Er": 3.68, "Y–Y": 3.68}, "lowest_mixture_of_other_formulas": [{"formula": "Er2O2(CN2)", "space_group": "P-3m1", "share_of_atoms": 0.5, "formation_energy_eV_per_atom": -2.459, "structure_is_from": "the Materials Project"}, {"formula": "Y2O2(CN2)", "space_group": "P-3m1", "share_of_atoms": 0.5, "formation_energy_eV_per_atom": -2.399, "structure_is_from": "the Materials Project"}], "energy_above_that_mixture_meV_per_atom": 1}, "notes_on_the_results": {"notes": ["Through its 4 O and 3 N, Er shares edges with 6 Er and 3 Y. Through its 4 O and 3 N, Y shares edges with 3 Er and 6 Y. That count leaves out C.", "The formation energy is relative to hcp Er (taken without spin, though weak 5d moments would lower that metal by about 20 meV per atom in r²SCAN with 4f frozen), hcp Y (ferromagnetic in r²SCAN, unlike the real metal; the moments lower that metal by about 40 meV per Y atom), graphite, O₂ molecules and N₂ molecules.", "No moments survive from a start with parallel spins.", "The band gap is direct, at Γ. The valence bands are as high at a point near k = (0.05, 0, 0.11), to within 0.01 eV. Here k is in the reciprocal axes of the conventional cell."]}, "run_times": {"relaxation_and_ground_state": ["The learned potential PET-OMat, first guess at the structure, which DFT may not use (7 atoms): 10 s on 4 vCPUs (AMD EPYC).", "Our DFT code, r²SCAN single point, 2 runs (7 atoms): 10 s (108 k-points, spin-polarised) and 10 s (500 k-points) on 4 vCPUs (Intel Xeon).", "Our DFT code, r²SCAN relaxation (7 atoms, 108 k-points, 6 steps): 9 s on 4 vCPUs (Intel Xeon).", "Our DFT code, r²SCAN single point with band energies, 5 runs (7 atoms, 108 k-points): from 5 s (bands at 4 k-points) to 11 s (bands at 99 k-points) on 4 vCPUs (Intel Xeon), summing to 35 s.", "Together these used 4.9 vCPU-minutes."]}}